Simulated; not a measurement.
{"formula": "BaMg3Pt", "space_group": "Pm-3m", "property": "magnetic ground state among collinear orders", "method": {"name": "r²SCAN", "program": "dft", "known_error": "On metals with no moment on V to Ni or in an f shell in our tests, it told rightly whether a magnet has a net moment or is an antiferromagnet in 4 of 7, gave moments to 7 of 18 that have no magnetic order, and made weak magnets' moments several times too large. Its competing phases and elements may have used any of our builds. Put on one zero, their energies agreed within 0.13 meV per atom in nine of ten, but about one magnetic run in fifty ended in another state."}, "notes": ["The moments are spins alone, and a site's is that within a sphere whose radius is about 0.4 of its atom's shortest bond.", "The values with spin–orbit coupling rest on a further run, with no atom moved and the spins started along c. All the others leave it out.", "The polarisation is averaged over about 0.1 eV.", "r²SCAN can give a metal moments that are too large, or that the real one lacks, and can choose the wrong order."], "caution": "Some of these results are doubtful; see the notes after them.", "structure": {"cell": {"a": 5.151}, "sites": [["Ba", "1a", 0, 0, 0], ["Mg", "3c", 0, 0.5, 0.5], ["Pt", "1b", 0.5, 0.5, 0.5]], "relaxed_in": "r²SCAN", "starting_structure": "a calculated one from the Alexandria database"}, "values": {"magnetic_order": "ferromagnetic", "kind_of_order_is_decided_in_this_method": true, "net_moment_μB_per_formula_unit": 0.35, "magnetisation_T": 0.03, "site_moments_μB": {"Ba": 0.12, "Pt": 0.07}, "spin_polarisation_at_fermi_level_percent": 49, "with_spin_orbit": {"net_spin_moment_μB_per_formula_unit": 0.51}, "without_it_on_the_same_k_points": {"net_spin_moment_μB_per_formula_unit": 0.47}, "list_of_orders": [{"order": "parallel spins", "energy_meV_per_magnetic_atom": 0}, {"order": "no moments", "energy_meV_per_magnetic_atom": 68}]}, "ground_state": {"method": "r²SCAN", "program": "dft", "energy_above_hull_meV_per_atom": 33}, "notes_on_the_results": {"notes": ["By their coarse meshes of k-points, the list's energies can be several meV off.", "This is the lowest state found from five collinear starts. The list's distances and energies, per Pt, are from rougher runs with fewer k-points, on the structure relaxed from parallel spins. With the full k-points, and relaxed only where that promised a gain, the best other state lies 46 meV per Pt higher. Most of the moment lies outside the spheres of the atoms that count as magnetic, so these energies aren't couplings between those atoms' spins.", "Its states at the Fermi level have no value with spin–orbit coupling, since the ground state and the further runs with it and without it don't all have the same net moment, which may or may not be the coupling's doing."]}}